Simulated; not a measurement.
{"formula": "LiYZn2Ge2", "space_group": "P-3m1", "property": "band gap", "method": {"name": "HSE06, without phonons or spin–orbit coupling", "program": "dft", "known_error": "In our tests HSE06 closed several narrow gaps, of up to 0.3 eV, and an optical one of 0.75 eV. A zero can also be false where the real crystal has a lower symmetry."}, "structure": {"cell": {"a": 4.208, "c": 6.888}, "sites": [["Li", "1a", 0, 0, 0], ["Y", "1b", 0, 0, 0.5], ["Zn", "2d", "1/3", "2/3", 0.1697], ["Ge", "2d", "1/3", "2/3", 0.7544]], "relaxed_in": "r²SCAN", "starting_structure": "a calculated one from the Alexandria database"}, "values": {"band_gap_eV": 0.0}, "ground_state": {"method": "r²SCAN", "program": "dft", "energy_above_hull_meV_per_atom": 0, "band_gap_eV": 0.0, "magnetic_order": "none"}, "run_times": {"this_property": ["HSE06 single point with band energies (6 atoms, 196 k-points, bands at 5 k-points): 19 s on 16 vCPUs (Intel Xeon)."]}}